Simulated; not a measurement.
{"formula": "Mg3TiZn8", "space_group": "P3m1", "property": "Bader charges", "method": {"name": "r²SCAN, with Bader's analysis of the density", "program": "our DFT code", "known_error": "In our tests on over 100 crystals, our DFT code's and VASP's mean charges of an element differed by 0.01 e in the median, and by about 0.3 e at most, in perchlorates, where our DFT code's match a calculation with all the electrons."}, "notes": ["Sites are numbered by element in the order of the structure's list, and are given only where an element's atoms differ by 0.05 e or more.", "A Bader charge is not an oxidation state: in a salt it's usually smaller, and in an alloy it also counts how the atoms share the space.", "Our own script averages the atoms' charges, and gives any maximum of the density on a bond between two like atoms of a non-metal or metalloid to those atoms.", "Electrons between the atoms, as in an electride, count as an atom's unless the density has a maximum there.", "The remaining notes are on the crystal's structure and ground state.", "r²SCAN can give a metal moments that are too large, or that the real one lacks, and can choose the wrong order."], "caution": "The crystal's structure or ground state is in some doubt; see the notes after the results.", "structure": {"cell": {"a": 5.106, "c": 8.347}, "sites": [["Mg", "1a", 0, 0, 0], ["Mg", "1a", 0, 0, 0.3814], ["Mg", "1b", "1/3", "2/3", 0.5142], ["Ti", "1b", "1/3", "2/3", 0.8853], ["Zn", "1c", "2/3", "1/3", 0.4364], ["Zn", "1c", "2/3", "1/3", 0.9398], ["Zn", "3d", 0.4959, 0.5041, 0.1881], ["Zn", "3d", 0.836, 0.164, 0.6947]], "relaxed_in": "r²SCAN", "starting_structure": "a calculated one, made by putting other elements into a structure from the Materials Project or the Crystallography Open Database and relaxing it with the learned potential PET-OMat"}, "values": {"mean_charges_e": {"Mg": 1.56, "Ti": 1.06, "Zn": -0.72}, "charges_of_unlike_sites_e": {"Zn1": -0.9, "Zn2": -0.65, "Zn3": -0.71, "Zn4": -0.69}, "mean_basin_volumes_Å3": {"Mg": 6.5, "Ti": 13.9, "Zn": 19.4}}, "ground_state": {"method": "r²SCAN", "program": "our DFT code", "energy_above_hull_meV_per_atom": 32, "magnetic_order": "antiferromagnetic"}, "notes_on_the_results": {"notes": ["The remaining notes are on the crystal's structure and ground state.", "In its magnetic order, a distortion strains the crystal by up to 0.4% and shifts atoms by up to 0.01 Å, which is averaged out in the structure that is given."]}, "run_times": {"this_property": ["Our DFT code, r²SCAN single point with Bader charges (24 atoms, 240 k-points, spin-polarised): 5.4 min on 16 vCPUs (AMD EPYC)."]}}